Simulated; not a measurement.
{"formula": "ZnH2Se2O8", "space_group": "P2_1/c", "property": "surface energy and band edges", "of": {"face": "(0 1 0)", "termination": "O (out of 3 O), with Se at 1.57 Å, 2 O (out of 3 O) at 1.95 Å, O at 2.40 Å and ZnH at 3.12 Å beneath it as cut"}, "method": {"name": "r²SCAN on a slab, with HSE06 for the band edges that are marked so", "program": "dft", "known_error": "In our tests on ten faces, ionisation energies were on average 0.4 eV off in HSE06 and 0.8 in r²SCAN, and up to 1.1 and 1.7 too low (MgO), and seven faces' affinities 0.3 and 0.4 eV off on average, and up to 0.9 and 1.2; the surface energy is untested."}, "notes": ["The band edges are the crystal's own, and leave out the face's states in the gap.", "The cut isn't flat, but goes round some atoms.", "The slab is bare and stoichiometric. A learned potential (PET-OMat) chose its cut and starting positions, from which r²SCAN relaxed it, with its middle held. A reconstruction may have been missed.", "The remaining notes are on the crystal's structure and ground state.", "The gap in r²SCAN is typically 20 to 30% too narrow, by our tests."], "caution": "Some of these results are doubtful; see the notes after them.", "values": {"surface_energy_J_per_m2": 0.33, "ionisation_energy_eV": 10.0, "electron_affinity_eV": 6.21, "ionisation_energy_hse06_eV": 11.01, "electron_affinity_hse06_eV": 5.85, "gap_at_face_eV": 2.95, "filled_surface_states_above_valence_top_eV": 0.84, "tensile_surface_stress_averaged_over_directions_N_per_m": -0.2, "outer_atoms_move_out_from_slab_middle_A": {"O": -0.15}}, "structure": {"cell": {"a": 5.053, "b": 8.673, "c": 8.266, "beta": 118.89}, "sites": [["Zn", "2a", 0, 0, 0], ["H", "4e", 0.4277, 0.0092, 0.6429], ["Se", "4e", 0.3305, 0.6833, 0.2852], ["O", "4e", 0.0388, 0.6347, 0.3068], ["O", "4e", 0.3086, 0.5883, 0.0965], ["O", "4e", 0.3138, 0.6353, 0.7253], ["O", "4e", 0.3474, 0.1442, 0.0333]], "relaxed_in": "r²SCAN", "starting_structure": "a measured one from the Crystallography Open Database", "slab": {"atoms": 78, "thickness_A": 26.0, "surface_cell": {"a": 5.05, "b": 7.31, "gamma": 81.7}}}, "ground_state": {"method": "r²SCAN", "program": "dft", "energy_above_hull_meV_per_atom": 15, "magnetic_order": "none"}, "notes_on_the_results": {"notes": ["Relaxing moves H atoms by up to 1.4 Å, so the values are of a face that has rearranged, and may no longer end as it was cut.", "The cut breaks 5.5 Zn–O (2.12 Å) bonds per nm², besides 5.5 H···O (1.65 Å) hydrogen bonds, for the two new faces together."]}, "run_times": {"this_property": ["The learned potential PET-OMat, first guess at the structure, which DFT may not use (26 atoms): 11 s on 4 vCPUs (Intel Xeon).", "The learned potential PET-OMat, screening and relaxations of candidate slabs, 3 runs (at most 128 atoms): from 3.1 min (1 face) to 16 min (13 faces) on 16 vCPUs (AMD EPYC), summing to 23 min.", "r²SCAN relaxation in a fixed cell, 6 runs (cell with vacuum): from 28 s (52 atoms, 8 k-points, 8 steps) to 79 s (78 atoms, 8 k-points, 8 steps) on 16 vCPUs, summing to 4.6 min.", "r²SCAN single point, 7 runs (cell with vacuum): from 12 s (52 atoms, 6 k-points) to 25 s (78 atoms, 12 k-points) on 16 vCPUs (AMD EPYC), summing to 2.2 min.", "r²SCAN single point, 5 runs: from 16 s (26 atoms, 36 k-points) to 42 s (52 atoms, 6 k-points, cell with vacuum) on 4 vCPUs (AMD EPYC), summing to 2.2 min.", "r²SCAN single point with band energies, 3 runs (78 atoms, cell with vacuum): from 49 s (8 k-points, bands at 22 k-points) to 56 s (12 k-points, bands at 22 k-points) on 16 vCPUs, summing to 2.6 min.", "r²SCAN single point with band energies, 2 runs (26 atoms, bands at 1 k-point): 12 s (20 k-points) and 14 s (24 k-points) on 4 vCPUs (AMD EPYC).", "HSE06 single point with band energies (26 atoms, 20 k-points, bands at 3 k-points): 25 s on 16 vCPUs (AMD EPYC).", "HSE06 single point, 3 runs (52 atoms, 6 k-points, cell with vacuum): 55 to 73 s each on 16 vCPUs, summing to 3.3 min.", "Together these used 9.7 vCPU-hours.", "These runs were for 3 cuts of its faces together."]}}